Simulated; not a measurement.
{"material": "amorphous Sn₄₅In₄₂Zn₁₃ oxide", "nominal_atomic_percent": {"In": 15.79, "O": 62.41, "Sn": 16.92, "Zn": 4.89}, "how_its_cells_were_made": "The learned potential PET-MAD-S 1.6 cooled 6 melts of about 101 atoms (starting temperature 3400 to 3900 K) at 76 to 86 K/ps, with its pressure corrected to DFT's, to 45% of their starting temperature, and then to 300 K in a few ps. VASP, in r²SCAN+rVV10 without spin, then relaxed each glass's atoms and volume at 0 K. Springs kept the hot anions from pairing. So fast a quench leaves more disorder than a real glass has, and the composition may really crystallise or unmix.", "remarks": ["Some of these results are doubtful; see the notes after them."], "cells": 5, "density": {"method": "The volume that VASP's r²SCAN+rVV10 gave after the learned potential's quench.", "known_error": "It was 4% from the measured density (root mean square) in 45 oxide glasses and dense films.", "g_per_cm3": 6.69}, "thermal_conductivity": {"method": "Calculated by the harmonic theory of Allen and Feldman, in r²SCAN+rVV10 without spin, by our plane-wave PAW DFT code. That relaxed each cell's atoms again at its volume, to 0.003 eV/Å, and found its force constants by perturbation theory, at 500 eV and Γ. They were interpolated to 4×4×4 wavevectors, with the long-ranged forces of the Born charges. A mode's diffusivity sums its couplings to the others by the heat flux, and we gave that sum's delta function a Gaussian's standard deviation of 0.98 to 1 meV, which is four spacings of the lower half of the modes. The modes have Bose–Einstein statistics, and the structure is frozen at every temperature. Anharmonicity, the long free paths of sound waves, any electrons' heat and a film's interfaces are left out.", "known_error": "It usually reads low, and it failed its check on films. For about 55 bulk oxide glasses at room temperature, it gave a median 0.8 of the measured value, and 0.65 to 1.1 for eight in ten. About a quarter of those were measured as diffusivities, which we multiplied by our own heat capacities. For 19 oxide and nitride films the median was 0.8 too, but that range was 0.5 to 1.6, and it predicted the changes between one laboratory's films no better than assuming none. In–Zn and In–Ga–Zn oxides read 0.45 to 0.75, and no oxide of Hf or Zr could be checked. Other temperatures are nearly unchecked, and the cold values can be much lower still, as Si₃N₄'s was at 100 K.", "numerical_tests": "In tests on three to fourteen oxide cells each, other k-points, a higher cutoff or HSE06 moved the value at 300 K by under 2%. Twice the atoms moved Al₂O₃'s by 2%, and SiO₂'s by −1 ± 8%. VASP's force constants, with our own sum, agreed within 3% in two cells.", "at_300_k_w_per_m_k": 0.825, "its_standard_error_over_the_cells": 0.006, "by_cell_at_300_k_w_per_m_k": {"1": 0.814, "2": 0.839, "3": 0.828, "4": 0.838, "5": 0.807}, "thermal_diffusivity_at_300_k_mm2_per_s": 0.327, "by_temperature_w_per_m_k": {"100 K": 0.463, "150 K": 0.609, "200 K": 0.709, "250 K": 0.778, "300 K": 0.825, "400 K": 0.882, "500 K": 0.913, "600 K": 0.932}}, "minimum_thermal_conductivity": {"method": "Cahill and Pohl's formula, for comparison, with the speeds of sound from Voigt's averages of VASP's r²SCAN+rVV10 elastic constants. For those a learned potential proposed how the ions follow a strain.", "known_error": "For about 75 oxides and nitrides, the value at 300 K was a median 1.0 times the measured one, and 0.7 to 1.6 for eight in ten. Such cells' Young's moduli average about a fifth under the measured ones, so the speeds are probably a tenth low.", "longitudinal_and_transverse_speeds_km_per_s": [5.16, 2.5], "at_300_k_w_per_m_k": 0.92, "at_high_temperature_w_per_m_k": 1.0}, "thermodynamics": {"method": "Our harmonic sums over the same r²SCAN+rVV10 modes of our DFT code, at constant volume.", "known_error": "They weren't checked against measurements. They leave out anharmonicity, expansion, the glass transition and the configurational entropy.", "heat_capacity_j_per_g_k": {"100 K": 0.167, "150 K": 0.243, "200 K": 0.302, "250 K": 0.345, "300 K": 0.377, "400 K": 0.416, "500 K": 0.438, "600 K": 0.451}, "vibrational_entropy_at_300_k_j_per_k_and_mole_of_atoms": 21.3, "zero_point_energy_mev_per_atom": 63.9}, "vibrations": {"method": "Our sums over the same harmonic r²SCAN+rVV10 modes and Allen–Feldman diffusivities of our DFT code, with the cells pooled. A participation ratio is 1 where all atoms share a mode's energy equally.", "known_error": "They weren't checked against measurements. In four cells of various glasses, VASP's wavenumbers agreed within about 5 cm⁻¹ (root mean square). So small a cell describes the lowest band poorly, and overstates a localised mode's participation ratio.", "columns": ["per cent of the modes", "their mean diffusivity in mm²/s", "per cent of the conductivity at 300 K", "their mean participation ratio at Γ", "per cent of the infrared intensity at Γ, by the Born charges of every cell"], "by_wavenumber_per_cm": {"0 to 50": [1.9, 0.821, 6.1, 0.19, 0.3], "50 to 100": [8.7, 0.494, 16.7, 0.26, 1.5], "100 to 150": [11.3, 0.433, 18.7, 0.31, 2.4], "150 to 200": [10.0, 0.401, 15.0, 0.37, 4.6], "200 to 250": [9.4, 0.313, 10.6, 0.38, 6.3], "250 to 300": [7.7, 0.235, 6.2, 0.37, 8.2], "300 to 350": [6.0, 0.211, 4.1, 0.3, 9.5], "350 to 400": [5.7, 0.205, 3.5, 0.23, 12.3], "400 to 450": [6.1, 0.256, 4.4, 0.26, 12.4], "450 to 500": [6.6, 0.267, 4.5, 0.27, 13.5], "500 to 550": [6.3, 0.261, 3.9, 0.25, 8.9], "550 to 600": [5.9, 0.221, 2.8, 0.23, 7.3], "600 to 650": [5.2, 0.198, 2.0, 0.2, 5.3], "650 to 700": [4.2, 0.135, 1.0, 0.13, 3.4], "700 to 750": [3.1, 0.069, 0.3, 0.08, 2.6], "750 to 800": [1.5, 0.029, 0.1, 0.04, 1.0], "800 to 850": [0.3, 0.011, 0.0, 0.02, 0.3], "850 to 900": [0.1, 0.004, 0.0, 0.01, 0.1]}}, "dielectric_response": {"method": "Perturbation theory in r²SCAN+rVV10 by our DFT code, on a shifted 2×2×2 mesh, with the ions' part from the harmonic modes at Γ. One soft mode can dominate that part in a cell, so these are medians over every cell.", "known_error": "These weren't themselves checked against measurements. In 356 oxide cells both constants were a median 2% above those of a method in VASP, whose static constant erred by about 25% against measured oxides. That one was 1.6 to 1.8 times too high for five of nine films with much La or Zr, and only 0.4 to 0.6 of the four highest measured constants, those of Nb₂O₅, SrTa₂O₆, LaLuO₃ and a bismuth borate.", "electronic_dielectric_constant": 4.42, "static_dielectric_constant": 17.0, "mean_born_charges_e": {"In": 3.35, "O": -2.12, "Sn": 4.03, "Zn": 2.23}}, "notes_on_the_results": {"remarks": ["1 of the 6 melts ended with crystallites or stacked layers, and is left out."]}, "run_times": ["r²SCAN+rVV10 relaxation, perturbation theory with a field and Allen–Feldman sums in our DFT code, 5 runs (101 atoms): 590 to 875 s each on 16 vCPUs (AMD EPYC)."]}